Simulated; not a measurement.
{"formula": "C15H11BrF3NO2S", "space_group": "P2_1", "property": "relaxed structure and formation energy", "method": {"name": "r²SCAN+rVV10", "program": "dft", "known_error": "On molecular and organic crystals with hydrogen in our tests, none with a Hubbard U, it put 14 formation energies 0.1 eV per atom below their measured enthalpies, and made volumes 5% too small, on average. Its competing phases and elements may have used any of our builds. Put on one zero, their energies agreed within 0.13 meV per atom in nine of ten, but about one magnetic run in fifty ended in another state."}, "notes": ["The hull is built from a list of measured and predicted phases of these elements, in the same method. Most of those were relaxed by a learned potential and then loosely by DFT, which in a few left the potential's cell as it was.", "The formation energy leaves out zero-point energy, which matters with so much hydrogen.", "The cohesive energy is relative to free atoms, and not to free molecules.", "An organic compound can lie far above the hull and still keep, since its bonds change only over high barriers.", "The groups are judged by their atoms' distances, and leave out bonds to metals.", "A label such as C1 counts that element's sites, in the structure's order.", "Our list of phases has no other structure of this formula, so none was compared.", "In a crystal of molecules, the gap in r²SCAN+rVV10 was typically 35 to 45% narrower than by G₀W₀ in our tests."], "structure": {"cell": {"a": 5.665, "b": 10.05, "c": 13.38, "beta": 100.89}, "sites": [["C", "2a", 0.0083, 0, 0.3414], ["C", "2a", 0.0335, 0.967, 0.1675], ["C", "2a", 0.0713, 0.3427, 0.8337], ["C", "2a", 0.0721, 0.0476, 0.253], ["C", "2a", 0.0961, 0.3748, 0.6583], ["C", "2a", 0.1414, 0.2955, 0.7458], ["C", "2a", 0.2598, 0.1619, 0.7431], ["C", "2a", 0.3194, 0, 0.0645], ["C", "2a", 0.3291, 0.1418, 0.6398], ["C", "2a", 0.3435, 0.3647, 0.259], ["C", "2a", 0.402, 0.3443, 0.5549], ["C", "2a", 0.3993, 0.7837, 0.5999], ["C", "2a", 0.4201, 0.3321, 0.4451], ["C", "2a", 0.4425, 0.8017, 0.7072], ["C", "2a", 0.4648, 0.7338, 0.3766], ["H", "2a", 0.0435, 0.0581, 0.4111], ["H", "2a", 0.1014, 0.2836, 0.9028], ["H", "2a", 0.1375, 0.0832, 0.7582], ["H", "2a", 0.1554, 0.1441, 0.2505], ["H", "2a", 0.2358, 0.7404, 0.5575], ["H", "2a", 0.3229, 0.7692, 0.7566], ["H", "2a", 0.3577, 0.0376, 0.6237], ["H", "2a", 0.3334, 0.6828, 0.4126], ["H", "2a", 0.3701, 0.7749, 0.3046], ["H", "2a", 0.4193, 0.1553, 0.8035], ["H", "2a", 0.4579, 0.4437, 0.5835], ["O", "2a", 0.0903, 0.0171, 0.0765], ["O", "2a", 0.1262, 0.1844, 0.5631], ["N", "2a", 0.1468, 0.3268, 0.5634], ["S", "2a", 0.1908, 0.3988, 0.3556], ["Br", "2a", 0.2031, 0.408, 0.1248], ["F", "2a", 0.344, 0.0606, 0.9787], ["F", "2a", 0.3767, 0.8709, 0.0577], ["F", "2a", 0.4802, 0.0521, 0.1411]], "relaxed_in": "r²SCAN+rVV10", "before_relaxation": {"source": "a measured one from the Crystallography Open Database", "space_group": "P2_1", "cell": {"a": 5.691, "b": 10.119, "c": 13.3, "beta": 100.5}, "sites": [["C", "2a", 0.0079, 0, 0.3436], ["C", "2a", 0.0307, 0.9694, 0.1711], ["C", "2a", 0.0688, 0.3481, 0.8307], ["C", "2a", 0.0696, 0.0492, 0.2559], ["C", "2a", 0.0932, 0.3777, 0.6562], ["C", "2a", 0.1367, 0.2998, 0.7439], ["C", "2a", 0.2497, 0.1676, 0.7412], ["C", "2a", 0.3115, 0.0042, 0.0661], ["C", "2a", 0.3213, 0.1466, 0.6385], ["C", "2a", 0.3483, 0.3683, 0.2609], ["C", "2a", 0.3995, 0.3453, 0.5543], ["C", "2a", 0.4019, 0.7885, 0.5994], ["C", "2a", 0.4203, 0.3341, 0.4449], ["C", "2a", 0.4429, 0.8069, 0.7066], ["C", "2a", 0.4741, 0.7356, 0.3784], ["H", "2a", 0.0356, 0.0512, 0.4045], ["H", "2a", 0.0916, 0.2967, 0.8914], ["H", "2a", 0.1357, 0.0979, 0.7532], ["H", "2a", 0.1366, 0.135, 0.254], ["H", "2a", 0.2621, 0.7478, 0.5624], ["H", "2a", 0.3365, 0.7794, 0.7499], ["H", "2a", 0.3607, 0.0517, 0.6289], ["H", "2a", 0.3607, 0.6875, 0.4134], ["H", "2a", 0.3866, 0.7711, 0.3128], ["H", "2a", 0.3925, 0.1616, 0.7961], ["H", "2a", 0.4589, 0.4335, 0.5818], ["O", "2a", 0.0879, 0.0218, 0.0799], ["O", "2a", 0.123, 0.1882, 0.5613], ["N", "2a", 0.1434, 0.3297, 0.5608], ["S", "2a", 0.1939, 0.4005, 0.3558], ["Br", "2a", 0.2133, 0.4126, 0.1272], ["F", "2a", 0.3327, 0.0632, 0.9808], ["F", "2a", 0.3664, 0.8787, 0.0588], ["F", "2a", 0.4707, 0.054, 0.1405]]}}, "values": {"formation_energy_eV_per_atom": -0.25, "energy_above_hull_meV_per_atom": 357, "cohesive_energy_eV_per_atom": 4.93, "band_gap_eV": 3.85, "gap_is_direct": false, "least_direct_gap_eV": 3.86, "density_g_per_cm3": 1.8, "volume_Å3_per_atom": 11.0, "magnetic_order": "none", "covalent_groups_of_non_metals_per_formula_unit": {"C15H11BrF3NO2S": 1}, "dimensions_of_bonding": 0, "is_polar": true, "nearest_neighbours_Å": {"C–H": 1.08, "C–F": 1.33, "C–O": 1.35, "C–C": 1.37, "O–N": 1.44, "C–S": 1.72, "C–Br": 1.87}, "neighbours": {"C1, C3, C4, C12 and C14": "1 H at 1.08 to 1.09 Å and 2 C at 1.37 to 1.42 Å (C–C–C 111 to 120°)", "C2": "2 C at 1.38 and 1.39 Å and 1 O at 1.41 Å", "C5": "2 C at 1.39 and 1.40 Å and 1 N at 1.44 Å", "C6": "3 C (1 at 1.39, 1 at 1.40 and 1 at 1.50 Å)", "C7 and C15": "2 H at 1.09 Å (106 to 108° apart) and 2 C at 1.50 to 1.54 Å (C–C–C 103 to 109°)", "C8": "3 F (1 at 1.33, 1 at 1.34 and 1 at 1.35 Å) and 1 O at 1.35 Å", "C9": "1 H at 1.09 Å, 1 O at 1.45 Å and 2 C at 1.52 and 1.54 Å", "C10": "1 C at 1.37 Å, 1 S at 1.72 Å and 1 Br at 1.87 Å", "C11": "1 H at 1.10 Å, 1 N at 1.48 Å and 2 C at 1.50 and 1.54 Å", "C13": "2 C at 1.37 and 1.50 Å (131° apart) and 1 S at 1.73 Å", "H1, H2, H3, H4, H5, H6, H7, H8, H9, H10 and H11": "1 C at 1.08 to 1.10 Å", "O1": "2 C at 1.35 and 1.41 Å (116° apart)", "O2": "1 N at 1.44 Å and 1 C at 1.45 Å (N–O–C 104°)", "N": "1 O at 1.44 Å and 2 C at 1.44 and 1.48 Å", "S": "2 C at 1.72 and 1.73 Å (91° apart)", "Br": "1 C at 1.87 Å", "F1, F2 and F3": "1 C at 1.33 to 1.35 Å"}, "lowest_mixture_of_other_formulas": [{"formula": "C", "share_of_atoms": 0.441}, {"formula": "(H3O)(HF)F", "space_group": "P2_1/c", "share_of_atoms": 0.206, "formation_energy_eV_per_atom": -1.46, "structure_is_from": "the Materials Project"}, {"formula": "NH4Br", "space_group": "P-43m", "share_of_atoms": 0.176, "formation_energy_eV_per_atom": -0.6, "structure_is_from": "the Materials Project"}, {"formula": "(H3O)F", "space_group": "Pnma", "share_of_atoms": 0.147, "formation_energy_eV_per_atom": -1.363, "structure_is_from": "the Materials Project"}, {"formula": "S", "share_of_atoms": 0.029}], "energy_above_that_mixture_meV_per_atom": 357}, "measured": ["Measured at 120 K: a = 5.691 Å, b = 10.119 Å, c = 13.300 Å and β = 100.50° (Blanco et al., Acta Crystallographica C, 2008; COD 2016765). The relaxed volume is 0.7% smaller. In the measured cell, the relaxed fractional coordinates put every atom but H within 0.08 Å of its measured place, and every H within 0.18 Å. A measured place of H is often rough, above all where it was found with X-rays, which hardly see H and put it too near the atom that it is bonded to."], "notes_on_the_results": {"notes": ["DFT reaches this structure both by itself and after a learned potential has taken the relaxation's first steps. No distortion of lower symmetry was looked for, except any that an order of spins or orbitals brings, so the crystal may be unstable against one.", "The strongest bonds, judged by their lengths, form separate C₁₅H₁₁O₂NSBrF₃ groups, and the shortest contact between those is H–O at 2.37 Å. Between atoms other than H it is O–Br at 3.09 Å.", "The formation energy is relative to graphite, H₂ molecules, O₂ molecules, N₂ molecules, orthorhombic S₈, solid Br₂ and F₂ molecules.", "No moments survive from a start with parallel spins.", "The band gap is indirect, from a point near k = (0.22, 0.01, −0.58) to the zone-boundary point k = (0.5, 0, 0). The least direct gap lies at the zone-boundary point k = (0.5, 0, 0). Here k is in the reciprocal axes of the conventional cell."]}, "run_times": {"relaxation_and_ground_state": ["The learned potential PET-MAD, first guess at the structure, which DFT may not use (68 atoms): 58 s on 4 vCPUs (AMD EPYC).", "r²SCAN+rVV10 single point, 2 runs (68 atoms, 16 k-points, spin-polarised): 33 to 38 s each on 16 vCPUs (Intel Xeon).", "r²SCAN+rVV10 relaxation, 3 runs (68 atoms): from 49 s (12 k-points, 11 steps) to 2.1 min (16 k-points, 14 steps) on 16 vCPUs (Intel Xeon), summing to 3.9 min.", "r²SCAN+rVV10 single point with band energies, 2 runs (68 atoms, 16 k-points): 68 s (bands at 36 k-points) and 70 s (bands at 64 k-points) on 16 vCPUs (Intel Xeon).", "Together these used 2.0 vCPU-hours."]}}